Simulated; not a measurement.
{"film": "amorphous Ga–Zn oxide (Ga:Zn = 2:1)", "defect": "an oxygen vacancy", "method": "Plane-wave PAW DFT in VASP 6.6.1, with the potentials In_d, Ga_d_GW, Zn, O and H, at 450 eV, in a periodic amorphous cell of about 72 metal atoms, made self-consistent at the one k-point (¼, ¼, ¼). Each run begins with a rough one in PBEsol, which in a charged cell gives a BRMIX warning, as it starts from neutral atoms. Every run is a single point at a structure that r²SCAN relaxed in our DFT code, in a cell that a learned potential had quenched. A defect's structure is a minimum from a search about one site. It needn't be the lowest there, nor its charge the stable one. The cell has one defect for about 100 O, and a uniform background cancels any charge. Its O are matched to the perfect film's by the least movement, which also names any vacant site, and a distance from the defect is from the nearest of that site and its H. r²SCAN and LAK are meta-GGAs, and HSE06 is a screened hybrid. A quadrupole coupling, as NMR sees it, is C_Q = eQV_zz/h, where V_zz is the largest principal value in size of the electric field gradient at the nucleus, with the atoms at rest and no spin. η is that tensor's asymmetry, from 0 to 1, and near 1 the sign of C_Q means little. Q is 2.85783 for ²H, −25.58 for ¹⁷O, 772 for ¹¹⁵In, 107 for ⁷¹Ga and 122 for ⁶⁷Zn, in mb (Pyykkö, Mol. Phys. 116, 1328, 2018), the last good to 8%. The cores are frozen, so their polarisation is left out. The atoms described are any H, any hydroxyl's O, the nearest metal to any H on metal and, where electrons are trapped, the nearby metal or pair of metals whose spheres gain most s electrons in r²SCAN. Beside an H, those must also match the metals that hold the electrons in our DFT code. If that leaves no O or no metal, the most changed one is added, which is that within 4 Å whose 1s level the defect moves most, up or down. In, Ga and Zn count as bonded to O within 2.65, 2.35 and 2.5 Å, and to H within 2.45, 2.2 and 2.25, and H to O within 1.3.", "film's_making": "The film is modelled by 8 cubic, periodic and stoichiometric cells of 168 atoms, with no surface and no hydrogen of their own. A learned potential cooled each from a melt, at 10 K/ps from 1,900 to 700 K, at no pressure. r²SCAN relaxed the cells to zero pressure, though a cube keeps a shear stress of about 1 GPa, and aged them: it put a vacancy (neutral, and +2) or a proton at each O, or a hydride beside each metal atom, relaxed, undid that and relaxed again, and kept any form that was over 0.04 eV lower with no O–O or metal–metal bond. A wider search can still find lower ones. A sputtered or ALD film isn't made so, and its structure may differ.", "known_errors": "Against PySCF's r²SCAN with all electrons in 11 small molecules, the gradients at In, Ga and Zn were on average 10 to 12% too small with the usual potentials, and 2 to 4% with semicore ones, which free the next s and p shells. With either they were about 4% too small at O, and 3% too large at H. In four cells of amorphous InGaZnO₄, semicore potentials raised In's by 10%, Ga's by 9% and Zn's by 4%. No value here is corrected for that. In five defects' cells with the usual potentials, a cutoff of 600 eV or four k-points moved an element's in r²SCAN by under 1% on average. No larger cell was tried, and no second code has repeated a film.", "lab_check": "Against seven measured couplings of Zn, Ga and O in crystalline oxides and hydroxides, r²SCAN's median miss was 20%, which misses our bar of 15%, LAK's 20% and HSE06's 18%. r²SCAN's were 20 to 26% too small at three Ga, 43% at the one Zn, and up to 17% too large at three O. With semicore potentials, which we tried afterwards, its median miss was 18%. We found none at In or H, or in a film.", "series": "Quadrupole couplings: oxygen vacancies in amorphous Ga–Zn oxide (Ga:Zn = 2:1)", "cell": {"name": "cell 8, site 160", "atoms_with_no_defect": "Ga48 Zn24 O96", "side_Å": 12.94, "film's_density_g/cm³": 5.08}, "charge": "0", "metals_about_the_vacant_site_in_the_perfect_film": "Ga2Zn", "atoms_within_4_Å_of_the_defect_or_described_below,_by_their_numbers_in_this_cell,_xyz_in_Å": "the vacant site: 0.00 0.00 0.00; Ga 19: -1.39 -0.37 0.02; Zn 60: 0.35 1.51 -0.60; Ga 33: 0.90 -1.48 -0.35; O 165: -0.89 -2.27 -0.18; O 108: 2.48 -0.42 -0.70; O 100: -2.09 -0.01 1.69; O 152: -1.26 2.42 -1.30; O 74: 1.03 2.74 0.85; O 83: 1.06 -1.92 -2.15; O 137: -2.91 -0.30 -1.04; O 91: 0.53 -1.66 2.65; O 151: 2.56 0.54 2.00; Zn 69: -0.96 -0.54 3.15; O 98: 1.80 -2.87 0.57; O 158: 1.72 2.50 -1.65; Ga 46: 1.36 1.98 2.55; Ga 29: 2.56 -0.71 -2.55; Ga 7: 3.64 0.34 0.53; O 136: 0.59 0.68 3.67; O 89: -1.48 0.15 -3.48; Ga 23: -1.95 1.81 -2.85; Zn 70: -2.56 -1.32 -2.68; Ga 0: 2.04 -0.72 3.30; O 92: 1.50 0.39 -3.66", "nuclei": [{"nucleus": "¹⁷O of atom 108", "is": "the most changed O within 4 Å", "neighbours_(and_how_many_O_each_metal_has)": "Ga at 1.85 Å (4 O), Ga at 1.88 Å (5 O), Ga at 1.93 Å (4 O)", "from_the_defect_Å": 2.61, "in_the_perfect_film": "Ga at 1.84 Å (4 O), Ga at 1.86 Å (5 O), Ga at 1.96 Å (5 O)", "moved_from_there_Å": 0.25, "in_the_perfect_film_in_r²SCAN": {"C_Q_MHz": 4.73, "η": 0.65}, "C_Q_MHz": {"r²SCAN": 4.95, "LAK": 4.61, "HSE06": 5.16}, "η": {"r²SCAN": 0.29, "LAK": 0.29, "HSE06": 0.32}}, {"nucleus": "⁷¹Ga of atom 19", "is": "a metal with a share of the trapped electrons", "neighbours": "O at 1.86, 1.86 and 1.97 Å; nearest metal Ga at 2.57 Å", "from_the_defect_Å": 1.44, "in_the_perfect_film": "O at 1.82, 1.82, 1.85 and 1.86 Å; nearest metal Ga at 2.81 Å", "moved_from_there_Å": 0.51, "s_electrons_gained_in_r²SCAN": 0.08, "in_the_perfect_film_in_r²SCAN": {"C_Q_MHz": 16.9, "η": 0.28}, "C_Q_MHz": {"r²SCAN": 20.1, "LAK": -20.8, "HSE06": 21.3}, "η": {"r²SCAN": 0.97, "LAK": 0.98, "HSE06": 0.96}}], "other_atoms_within_4_Å": {"columns": "the atom (and its neighbours), its distance from the defect in Å, C_Q in MHz in the perfect film in r²SCAN, the same here in r²SCAN, LAK and HSE06, and η here in r²SCAN", "rows": ["Zn 60 (3 O, was 4 O) 1.66 20.3 14.2 14.6 14.7 0.87", "Ga 33 (4 O, was 5 O) 1.76 -18.4 -8.8 -8.5 -9.3 0.84", "O 165 (Ga3) 2.44 4.86 -5.37 -5.12 -5.45 0.89", "O 100 (Ga2Zn) 2.69 5.33 5.06 4.57 5.28 0.36", "O 152 (GaZn2) 3.02 4.85 5.12 4.71 5.26 0.33", "O 74 (Ga3Zn, was Ga2Zn) 3.05 2.73 2.51 2.31 2.66 0.56", "O 83 (Ga3) 3.08 4.40 4.15 3.86 4.37 0.77", "O 137 (Ga2Zn) 3.11 5.15 5.01 4.72 5.16 0.79", "O 91 (Ga2Zn) 3.17 4.72 4.64 4.36 4.81 0.49", "O 151 (Ga3) 3.29 5.22 5.06 4.74 5.25 0.59", "Zn 69 (4 O) 3.34 24.1 24.1 24.6 24.6 0.15", "O 98 (Ga3) 3.43 5.94 5.77 5.44 5.96 0.39", "O 158 (Ga2Zn) 3.45 5.28 5.46 5.06 5.68 0.62", "Ga 46 (5 O) 3.50 16.4 16.7 16.8 17.3 0.59", "Ga 29 (5 O) 3.68 11.3 -9.8 -9.9 -10.3 0.77", "Ga 7 (4 O) 3.70 -5.3 7.8 7.7 8.1 0.80", "O 136 (Ga2Zn2) 3.78 -2.83 -2.69 -2.54 -2.80 0.75", "O 89 (Ga2Zn) 3.79 5.43 5.33 4.88 5.55 0.74", "Ga 23 (4 O) 3.90 -18.3 -17.2 -17.2 -18.1 0.46", "Zn 70 (4 O) 3.94 19.0 19.6 19.9 19.9 0.33", "Ga 0 (5 O) 3.95 -9.7 -8.3 -8.3 -8.7 0.84", "O 92 (Ga3) 3.97 5.12 5.06 4.66 5.31 0.62"]}, "run_times": ["r²SCAN ground state, with core levels and field gradients, in VASP, 2 runs (167 to 168 atoms): 713 to 736 s each on 16 vCPUs (AMD EPYC).", "LAK ground state, with core levels and field gradients, in VASP (167 atoms): 482 s on 16 vCPUs (Intel Xeon).", "HSE06 ground state, with core levels and field gradients, in VASP (167 atoms): 3,833 s on 16 vCPUs (AMD EPYC)."]}